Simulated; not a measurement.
{"formula": "CoC4N6", "space_group": "Pnnm", "property": "orbital make-up of the electronic states", "method": {"name": "r²SCAN, with Löwdin's projections of the states", "program": "our DFT code", "known_error": "In our tests on 61 crystals, our DFT code and VASP agreed within 0.05 eV on a centre and 1 point on a share nine times in ten, but another choice of orbitals often changes a share by 10 to 60% of itself, and typically moves a centre by 0.1 eV, or by 0.3 for an early metal's d and 0.7 for a metal's p."}, "notes": ["Our DFT code projects the states on free atoms' orbitals, made orthogonal by Löwdin's method, and our own script averages over energy, so counts and shares are approximate.", "A shell's centre is the mean energy of the middle 80% of its filled states, over all its element's atoms, and its marks are the means around their 10% and 90% points. Its count includes its share of the bonds, so a formally empty shell has one too.", "What a shell has below the lowest energy that is counted, as in the 2s bands of N, O and F, is left out, so its count can be short.", "Energies are from the valence-band top, and states are counted down to −12 eV. A shell may have gaps between its marks, so its centre is a mean and needn't be a level. Weight in a distant band can pull a mark far out, and the centre too.", "The shares of the highest filled and the lowest empty state are means over any states that are degenerate with them. Those within 0.3 eV can differ, since a flatter band nearby can outweigh that state.", "The rest of the states lies in shells that aren't named, such as most elements' outer s, or in no orbital, as between the atoms. Most metals' empty p shells aren't projected on, so their neighbours' counts and shares take in part of that weight.", "The remaining notes are on the crystal's structure and ground state.", "r²SCAN can choose the wrong magnetic order, or give one to a crystal that really has none."], "caution": "The crystal's structure or ground state is in some doubt; see the notes after the results.", "structure": {"cell": {"a": 6.029, "b": 7.057, "c": 7.38}, "sites": [["Co", "2a", 0, 0, 0], ["C", "8h", 0.2516, 0.3392, 0.1529], ["N", "4g", 0.1837, 0.2664, 0], ["N", "8h", 0.1964, 0.8945, 0.205]], "relaxed_in": "r²SCAN", "starting_structure": "a measured one from the Crystallography Open Database"}, "values": {"filled_shells": {"Co 3d": {"electrons_per_atom": 7.2, "centre_eV": -2.01, "lower_mark_eV": -5.6, "upper_mark_eV": -0.2}, "C 2p": {"electrons_per_atom": 1.9, "centre_eV": -4.99, "lower_mark_eV": -7.8, "upper_mark_eV": -2.9}, "N 2p": {"electrons_per_atom": 3.6, "centre_eV": -4.48, "lower_mark_eV": -7.3, "upper_mark_eV": -1.3}}, "shares_within_0.3_eV_of_the_valence_band_top_percent": {"Co 3d": 83, "N 2p": 10, "C 2p": 5, "the rest": 1}, "shares_within_0.3_eV_of_the_conduction_band_bottom_percent": {"Co 3d": 89, "C 2p": 6, "N 2p": 5, "the rest": 1}, "shares_of_the_highest_filled_state_percent": {"Co 3d": 82, "N 2p": 14, "C 2p": 3, "the rest": 1}, "shares_of_the_lowest_empty_state_percent": {"Co 3d": 91, "C 2p": 7, "N 2p": 1, "the rest": 1}, "other_spins_edge_below_the_valence_band_top_eV": 0.68, "other_spins_edge_above_the_conduction_band_bottom_eV": 2.83, "top_and_bottom_have_opposite_spins": false}, "ground_state": {"method": "r²SCAN", "program": "our DFT code", "energy_above_hull_meV_per_atom": 333, "magnetic_order": "ferromagnetic"}, "notes_on_the_results": {"notes": ["The remaining notes are on the crystal's structure and ground state.", "Without a U, the gap in r²SCAN of a compound with moments on an open d shell can be several times too narrow."]}, "run_times": {"this_property": ["Our DFT code, r²SCAN single point with density of states (22 atoms, 4×4×4 k-mesh, 576-point k-mesh for the density of states, spin-polarised): 73 s on 16 vCPUs (AMD EPYC)."]}}